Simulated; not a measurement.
{"formula": "MgMnTiS4", "space_group": "Imma", "property": "magnetic moments under pressure", "method": {"name": "r²SCAN, from cells of slightly less and more volume with the shape and atoms relaxed, at 0 K", "program": "dft", "known_error": "In our tests of r²SCAN on three strongly magnetic metals, the net moment's fall with pressure was within 12% of the measured one in two of them, but three times too small in YFe₂, and in 29 crystals whose d ln m/d ln V was 1 or more, another meta-GGA found no magnetic order in half, and typically differed by a factor of two in the rest."}, "notes": ["The remaining notes are on the crystal's structure and ground state.", "Without a U, r²SCAN can turn an insulating sulfide or selenide with moments into a metal, as r²SCAN did GaV₄S₈ in our tests, though most such metals had no gap in HSE06 either.", "r²SCAN can give a metal moments that are too large, or that the real one lacks, and can choose the wrong order."], "caution": "The crystal's structure or ground state is in some doubt; see the notes after the results.", "values": {"log_moment_slope_with_log_volume": 0.0, "hydrostatic_bulk_modulus_GPa": 73.7}, "structure": {"cell": {"a": 7.204, "b": 7.275, "c": 10.691}, "sites": [["Mg", "4e", 0, 0.25, 0.6147], ["Mn", "4a", 0, 0, 0], ["Ti", "4c", 0.25, 0.25, 0.25], ["S", "8h", 0, 0.0188, 0.247], ["S", "8i", 0.2317, 0.25, 0.0208]], "relaxed_in": "r²SCAN", "starting_structure": "a calculated one from the Materials Project"}, "ground_state": {"method": "r²SCAN", "program": "dft", "energy_above_hull_meV_per_atom": 67, "magnetic_order": "ferromagnetic", "kind_of_order_is_decided_in_this_method": false}, "notes_on_the_results": {"notes": ["With 2% less and more volume (steps of 0.02 in ln V), and the shape and atoms relaxed, in the same magnetic order, the pressure changes by +1.54 and −1.41 GPa, which is a bulk modulus of 73.7 GPa. Each 1% of volume changes a by 0.35%, b by 0.35% and c by 0.30%.", "The integral of the spin density's size, which is 0.73 μB per atom, changes by −0.01% when squeezed and by +0.01% when stretched, so d ln m/d ln V is 0.00. The net moment doesn't change.", "The remaining notes are on the crystal's structure and ground state.", "The magnetic order is undecided, since the lowest states are too close to rank with confidence."]}, "run_times": {"this_property": ["r²SCAN relaxation in a fixed cell, 6 runs (14 atoms, 300 k-points, spin-polarised): from 25 s (3 steps) to 70 s (4 steps) on 16 vCPUs, summing to 3.5 min."]}}